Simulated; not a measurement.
{"formula": "CuC3N2H4Cl3", "space_group": "P-1", "property": "electric field gradients and quadrupole couplings", "method": {"name": "r²SCAN+rVV10", "program": "dft", "known_error": "In our tests on 74 crystals, none a known magnet or with a U, 83 quadrupole couplings lay typically 10% from the measured ones, but small ones can be far off, and in four salts with nearly degenerate d orbitals Fe's Mössbauer splittings were mostly 1.6 to 3 times too large."}, "notes": ["The gradients are for atoms at rest. Vzz is the tensor's principal value of largest size. A coupling is the size of eQVzz/h, for the isotope's tabulated quadrupole moment Q (Stone, IAEA, INDC(NDS)-0833, 2021). A site's number counts its element's sites in the structure's order.", "The gradients are those of the magnetic state, whose order, uneven filling of the orbitals or slight distortion can give a site a gradient or an asymmetry that the structure's symmetry forbids. Where it makes a site's atoms differ, the largest is given. An NQR line leaves out the hyperfine field of that order, which would split it.", "Our tests had no ²H, and no ¹⁴N in a molecule. Where water or a CH₃, NH₃ or NH₄ group turns, a measured coupling is an average, and can be far smaller.", "The remaining notes are on the crystal's structure and ground state.", "r²SCAN binds monovalent Cu in halides too weakly against divalent Cu and the metal, by 0.3 to 0.5 eV for each Cu atom in our tests against measurement. So it makes the real CuCl, CuBr and CuI unstable, and halides with less Cu too stable.", "Without a U, the gap in r²SCAN+rVV10 of a compound with moments on an open d shell can be several times too narrow.", "r²SCAN+rVV10 can choose the wrong magnetic order, or give one to a crystal that really has none."], "caution": "Some of these results are doubtful; see the notes after them.", "structure": {"cell": {"a": 3.779, "b": 9.146, "c": 10.671, "alpha": 113.25, "beta": 95.5, "gamma": 100.26}, "sites": [["Cu", "2i", 0.1837, 0.1029, 0.4054], ["C", "2i", 0.0055, 0.52, 0.1865], ["C", "2i", 0.0733, 0.5393, 0.9579], ["C", "2i", 0.3232, 0.6907, 0.0035], ["N", "2i", 0.1862, 0.5902, 0.778], ["N", "2i", 0.3834, 0.7169, 0.8924], ["H", "2i", 0.1814, 0.6317, 0.265], ["H", "2i", 0.1939, 0.5943, 0.6829], ["H", "2i", 0.4588, 0.7801, 0.1059], ["H", "2i", 0.55, 0.8139, 0.8829], ["Cl", "2i", 0.0783, 0.0404, 0.1771], ["Cl", "2i", 0.2688, 0.1238, 0.6308], ["Cl", "2i", 0.3103, 0.6927, 0.5372]], "relaxed_in": "r²SCAN+rVV10", "starting_structure": "a measured one from the Crystallography Open Database"}, "values": {"sites": {"Cu": {"Vzz_1e21_V_per_m2": -12.9, "asymmetry": 0.06, "Vzz_axis": "at 88° to its shortest bond (to Cl)", "isotope": "63Cu", "quadrupole_coupling_size_MHz": 68.6, "highest_NQR_line_MHz": 34.3}, "C1": {"Vzz_1e21_V_per_m2": -2.99, "asymmetry": 0.32}, "C2": {"Vzz_1e21_V_per_m2": 0.93, "asymmetry": 0.26}, "C3": {"Vzz_1e21_V_per_m2": -2.96, "asymmetry": 0.38}, "N1": {"Vzz_1e21_V_per_m2": 7.02, "asymmetry": 0.74, "isotope": "14N", "quadrupole_coupling_size_MHz": 3.47, "highest_NQR_line_MHz": 3.24}, "N2": {"Vzz_1e21_V_per_m2": 7.06, "asymmetry": 0.68, "isotope": "14N", "quadrupole_coupling_size_MHz": 3.49, "highest_NQR_line_MHz": 3.21}, "H1": {"Vzz_1e21_V_per_m2": 2.8, "asymmetry": 0.07, "isotope": "2H", "quadrupole_coupling_size_MHz": 0.194, "highest_NQR_line_MHz": 0.149}, "H2": {"Vzz_1e21_V_per_m2": 2.74, "asymmetry": 0.18, "isotope": "2H", "quadrupole_coupling_size_MHz": 0.19, "highest_NQR_line_MHz": 0.151}, "H3": {"Vzz_1e21_V_per_m2": 2.79, "asymmetry": 0.08, "isotope": "2H", "quadrupole_coupling_size_MHz": 0.193, "highest_NQR_line_MHz": 0.149}, "H4": {"Vzz_1e21_V_per_m2": 2.57, "asymmetry": 0.2, "isotope": "2H", "quadrupole_coupling_size_MHz": 0.178, "highest_NQR_line_MHz": 0.142}, "Cl1": {"Vzz_1e21_V_per_m2": 14.1, "asymmetry": 0.22, "isotope": "35Cl", "quadrupole_coupling_size_MHz": 27.9, "highest_NQR_line_MHz": 14.0}, "Cl2": {"Vzz_1e21_V_per_m2": -10.3, "asymmetry": 0.85, "isotope": "35Cl", "quadrupole_coupling_size_MHz": 20.4, "highest_NQR_line_MHz": 11.4}, "Cl3": {"Vzz_1e21_V_per_m2": 12.2, "asymmetry": 0.21, "isotope": "35Cl", "quadrupole_coupling_size_MHz": 24.0, "highest_NQR_line_MHz": 12.1}}}, "ground_state": {"method": "r²SCAN+rVV10", "program": "dft", "energy_above_hull_meV_per_atom": 180, "magnetic_order": "antiferromagnetic"}, "notes_on_the_results": {"notes": ["By Löwdin's projections, Cu's d orbitals hold 9.42 electrons, and dxy + dx²−y² − (dxz + dyz)/2 − dz² is −0.52, with z along the axis of Vzz. These counts move charge from anions to cations, so they compare only between sites with like neighbours, and to about 0.03 electron. A positive imbalance makes Vzz more positive, but uneven p orbitals, which aren't counted, often outweigh it.", "Where the asymmetry is near 1, Vzz's sign and axis say little."]}, "run_times": {"this_property": ["r²SCAN+rVV10 single point with electric field gradients (26 atoms, 144 k-points, spin-polarised): 78 s on 16 vCPUs (AMD EPYC).", "r²SCAN+rVV10 single point (26 atoms, 144 k-points, spin-polarised): 99 s on 16 vCPUs (AMD EPYC).", "Together these used 47 vCPU-minutes."]}}